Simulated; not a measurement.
{"formula": "MnSn5Se6", "space_group": "C2/m", "property": "magnetic ground state among collinear orders", "method": {"name": "r²SCAN+rVV10", "program": "dft", "known_error": "On insulators without a U in our tests, it told rightly whether a magnet has a net moment or is an antiferromagnet in 124 of 135, missed measured ordered moments by 0.4 μB on average, and gave an order to 9 of 22 that really have none. Its competing phases and elements may have used one too. Put on one zero, their energies agreed within 0.13 meV per atom in nine of ten, but about one magnetic run in fifty ended in another state."}, "notes": ["The moments are spins alone, and a site's is that within a sphere whose radius is about 0.4 of its atom's shortest bond.", "The values with spin–orbit coupling rest on a further run, with no atom moved and the spins started along c. All the others leave it out."], "caution": "Some of these results are doubtful; see the notes after them.", "structure": {"cell": {"a": 7.26, "b": 12.461, "c": 7.258, "beta": 109.3}, "sites": [["Mn", "2a", 0, 0, 0], ["Sn", "2d", 0, 0.5, 0.5], ["Sn", "4g", 0, 0.3294, 0], ["Sn", "4h", 0, 0.1628, 0.5], ["Se", "4i", 0.2331, 0, 0.7523], ["Se", "8j", 0.2316, 0.1549, 0.2314]], "relaxed_in": "r²SCAN+rVV10", "starting_structure": "a calculated one from the Alexandria database"}, "values": {"magnetic_order": "antiferromagnetic", "kind_of_order_is_decided_in_this_method": true, "net_moment_μB_per_formula_unit": 0.0, "site_moments_μB": {"Mn": [4.42, -4.42]}, "with_spin_orbit": {"sizes_of_spin_moments_μB": {"Mn": 4.41}}, "without_it_on_the_same_k_points": {"sizes_of_spin_moments_μB": {"Mn": 4.41}}, "list_of_orders": [{"order": "the ground state's order (spins opposed in none of the Mn–Mn pairs at 7.21 Å and half at 7.26 Å)", "energy_meV_per_magnetic_atom": -7.1}, {"order": "spins opposed in all of the Mn–Mn pairs at 7.21 Å and half at 7.26 Å", "energy_meV_per_magnetic_atom": -5.5}, {"order": "spins opposed in half of the Mn–Mn pairs at 7.21 Å and half at 7.26 Å", "energy_meV_per_magnetic_atom": -5.3}, {"order": "spins opposed in all of the Mn–Mn pairs at 7.21 Å and none at 7.26 Å", "energy_meV_per_magnetic_atom": -4.0}, {"order": "parallel spins", "energy_meV_per_magnetic_atom": 0}]}, "ground_state": {"method": "r²SCAN+rVV10", "program": "dft", "energy_above_hull_meV_per_atom": 61}, "notes_on_the_results": {"notes": ["By their coarse meshes of k-points, the list's energies can be several meV off.", "Spins are parallel out to 7.21 Å, and opposed in half of the Mn–Mn pairs at 7.26 Å and in all at 8.40 Å. The spins form alternating (001) layers, 6.8 Å apart. With its spins parallel, the net moment is 5.00 μB per formula unit, which counts the spin outside the spheres too.", "This is the lowest state found from six collinear starts. The list's distances and energies, per Mn, are from rougher runs with fewer k-points, on the structure relaxed from parallel spins. With the full k-points, and relaxed only where that promised a gain, this state lies 7.1 meV per Mn below parallel spins. Relaxing this order promised next to no gain, so its structure is the one to which the parallel start relaxed. The list leaves out further states, from −3.9 up. In the list, the state at 0 is a metal.", "Calculated moments can open a gap as narrow as this crystal's in one that is really a metal, as r²SCAN's do in TaSe₂, though a real gap may also be wider."]}}